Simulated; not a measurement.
{"formula": "Sr(NH2)2", "space_group": "I4_1/amd", "property": "lattice thermal conductivity", "of": {"temperature_K": 300}, "method": {"name": "harmonic phonons by finite displacements in r²SCAN", "program": "Our DFT code for the forces and phonopy 4.13 for the interpolation, with our own scripts for the force constants and sums", "known_error": "In our tests of r²SCAN, 11 of 136 crystals with a measured structure had an imaginary mode, and in 7 crystals whose lowest mode was at 20i to 73i cm⁻¹, VASP's lay within 9 cm⁻¹ of it."}, "notes": ["Wavevectors q are in the reciprocal axes of the conventional cell.", "The remaining notes are on the crystal's structure and ground state.", "The gap in r²SCAN is typically 20 to 30% too narrow, by our tests."], "structure": {"origin_choice": 2, "cell": {"a": 5.454, "c": 11.074}, "sites": [["Sr", "4a", 0, 0.75, 0.125], ["N", "8e", 0, 0.25, 0.1113], ["H", "16h", 0, 0.1028, 0.5815]], "relaxed_in": "r²SCAN", "starting_structure": "a measured one, of the deuterated compound, from the Crystallography Open Database"}, "values": {"conductivity_W_per_m_K": null}, "ground_state": {"method": "r²SCAN", "program": "our DFT code", "energy_above_hull_meV_per_atom": 0, "magnetic_order": "none"}, "notes_on_the_results": {"notes": ["No conductivity was calculated, since the Boltzmann equation needs every phonon to be real.", "There are imaginary modes at 9 of the 10 wavevectors that were calculated. The lowest calculated mode is 73i cm⁻¹ at q = (1/2, 1/2, 1/2). It has 53% of its kinetic energy on H and 47% on N, and moves the atoms mostly perpendicular to c. H moves furthest. So the crystal would distort at 0 K, unless zero-point motion prevents it. Heat can make such a structure stable, which harmonic phonons can't show."]}, "run_times": {"this_property": ["Our DFT code, r²SCAN single point, 9 runs (14 atoms, 128 k-points): 8 to 20 s each on 4 vCPUs (AMD EPYC), summing to 2.4 min.", "Our DFT code, r²SCAN single point, 60 runs: from 9 s (28 atoms, 64 k-points) to 30 s (56 atoms, 32 k-points) on 16 vCPUs, summing to 17 min.", "Our DFT code, r²SCAN DFPT permittivity and Born charges with their ground state (14 atoms, 5×5×5 k-mesh, further k-points of its own for the field's response): 8 s on 16 vCPUs (AMD EPYC).", "phonopy, phonon spectrum and thermal properties from given force constants (14 atoms): 6 s on 4 vCPUs (AMD EPYC).", "phonopy, phonon density of states from given force constants (14 atoms): 4 s on 4 vCPUs (AMD EPYC).", "Together these used 4.6 vCPU-hours."]}}